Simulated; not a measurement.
{"formula": "Ag3VCl7", "space_group": "Cm", "property": "magnetic ground state among collinear orders", "method": {"name": "r²SCAN+U+rVV10 (U = 1 eV on V)", "program": "dft", "known_error": "On oxides and halides with a U in our tests, it told rightly whether a magnet has a net moment or is an antiferromagnet in 158 of 184, missed measured ordered moments by 0.3 μB on average, and gave an order to 10 of 11 that really have none. Its competing phases and elements may have used any of our builds. Put on one zero, their energies agreed within 0.13 meV per atom in nine of ten, but about one magnetic run in fifty ended in another state."}, "notes": ["The moments are spins alone, and a site's is that within a sphere whose radius is about 0.4 of its atom's shortest bond.", "A label such as Ag2 counts that element's sites, in the structure's order.", "In our tests on five chlorides and bromides, the gap in r²SCAN with a U was up to 1.5 eV too narrow.", "A U can give moments to a compound with one d electron that really has none, as it does the metal SrVO₃, and VO₂, whose ions really pair."], "caution": "Some of these results are doubtful; see the notes after them.", "structure": {"cell": {"a": 11.91, "b": 7.163, "c": 7.502, "beta": 122.92}, "sites": [["Ag", "2a", 0, 0, 0], ["Ag", "4b", 0.0323, 0.2813, 0.4522], ["V", "2a", 0.638, 0, -0.0157], ["Cl", "2a", 0.1352, 0, 0.3959], ["Cl", "2a", 0.5232, 0, 0.1566], ["Cl", "2a", 0.7323, 0, 0.7709], ["Cl", "4b", -0.0209, 0.2738, 0.746], ["Cl", "4b", 0.2728, 0.2638, 0.1796]], "relaxed_in": "r²SCAN+U+rVV10 (U = 1 eV on V)", "starting_structure": "a calculated one from the Alexandria database"}, "values": {"magnetic_order": "ferromagnetic", "kind_of_order_is_decided_in_this_method": true, "net_moment_μB_per_formula_unit": 1.0, "magnetisation_T": 0.043, "site_moments_μB": {"Ag2": -0.05, "V": 1.16, "Cl1": -0.03, "Cl5": -0.05}, "list_of_orders": [{"order": "parallel spins", "energy_meV_per_magnetic_atom": 0}, {"order": "spins opposed in none of the V–V pairs at 6.95 Å and all at 7.48 Å", "energy_meV_per_magnetic_atom": 2.8}, {"order": "spins opposed in 3/4 of the V–V pairs at 6.95 Å and 1/4 at 7.48 Å", "energy_meV_per_magnetic_atom": 2.9}, {"order": "spins opposed in all of the V–V pairs at 6.95 Å and none at 7.48 Å", "energy_meV_per_magnetic_atom": 3.2}]}, "ground_state": {"method": "r²SCAN+U+rVV10", "program": "dft", "energy_above_hull_meV_per_atom": 79}, "notes_on_the_results": {"notes": ["By their coarse meshes of k-points, the list's energies can be several meV off.", "The crystal's relaxation moved far from the starting structure.", "This is the lowest state found from 11 collinear starts. The list's distances and energies, per V, are from rougher runs with fewer k-points, on the structure relaxed from parallel spins. With the full k-points, and relaxed only where that promised a gain, the best other state lies 2.9 meV per V higher. The list leaves out further states, from +3.2 up.", "The electrons with a U may settle in several states, and this is the lowest that a search found in this cell."]}}